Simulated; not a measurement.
{"formula": "Cs2KInBi2", "space_group": "Ibam", "property": "relaxed structure and formation energy", "method": {"name": "r²SCAN+rVV10", "program": "dft"}, "notes": ["A learned potential took the relaxation's first steps, and DFT finished it. No distortion of lower symmetry was looked for, except any that an order of spins or orbitals brings, so the crystal may be unstable against one.", "The values with spin–orbit coupling rest on a further run, with no atom moved. All the others leave it out.", "The hull is built from a list of measured and predicted phases of these elements, in the same method. Most of those were relaxed by a learned potential and then loosely by DFT, which in a few left the potential's cell as it was.", "Without spin–orbit coupling, which lowers free atoms of Tl, Pb, Bi and Po, the cohesive energy is too high.", "The formation energy is relative to bcc Cs, bcc K, fcc In and rhombohedral Bi.", "Our list of phases has no other structure of this formula, so none was compared.", "Its two gaps alone don't show whether spin–orbit coupling has inverted the bands.", "Without spin–orbit coupling, the gap in r²SCAN+rVV10 of a compound of Pb, Bi or Po can be far wider than the real one, as it is in PbTe and Bi₂Te₃.", "With spin–orbit coupling a gap in r²SCAN+rVV10 is usually too narrow, unless the bands are inverted, so it needn't be nearer the real one than the gap without."], "caution": "Some of these results are doubtful; see the notes after them.", "structure": {"cell": {"a": 8.065, "b": 17.031, "c": 7.708}, "sites": [["Cs", "8j", 0.2529, 0.3309, 0], ["K", "4a", 0, 0, 0.25], ["In", "4b", 0.5, 0, 0.25], ["Bi", "8j", 0.1985, 0.5979, 0]], "relaxed_in": "r²SCAN+rVV10", "before_relaxation": {"source": "a calculated one from the Alexandria database", "space_group": "Ibam", "cell": {"a": 8.316, "b": 17.378, "c": 7.873}, "sites": [["Cs", "8j", 0.238, 0.33, 0], ["K", "4a", 0, 0, 0.25], ["In", "4b", 0.5, 0, 0.25], ["Bi", "8j", 0.1985, 0.596, 0]]}}, "values": {"formation_energy_eV_per_atom": -0.556, "energy_above_hull_meV_per_atom": 0, "cohesive_energy_eV_per_atom": 2.26, "band_gap_eV": 0.65, "gap_is_direct": false, "least_direct_gap_eV": 0.73, "density_g_per_cm3": 5.26, "volume_Å3_per_atom": 44.12, "magnetic_order": "none", "formation_energy_with_spin_orbit_eV_per_atom": -0.554, "band_gap_with_spin_orbit_eV": 0.23, "least_direct_gap_with_spin_orbit_eV": 0.31, "dimensions_of_bonding": 3, "is_polar": false, "nearest_neighbours_Å": {"In–Bi": 3.01, "K–Bi": 3.52, "Cs–Bi": 3.84}, "neighbours": {"Cs": "6 Bi (4 at 3.84 to 4.06 and 2 at 4.57 to 4.59 Å), 2 K at 4.00 Å, 2 In at 4.02 Å and 4 Cs (2 at 4.74 and 2 at 4.88 Å)", "K": "4 Bi at 3.52 Å, 2 K at 3.85 Å, 4 Cs at 4.00 Å and 2 In at 4.03 Å", "In": "4 Bi at 3.01 Å, 2 In at 3.85 Å, 4 Cs at 4.02 Å and 2 K at 4.03 Å", "Bi": "2 In at 3.01 Å (80° apart), 2 K at 3.52 Å and 6 Cs (4 at 3.84 to 4.06 and 2 at 4.57 to 4.59 Å)"}, "lowest_mixture_of_other_formulas": [{"formula": "Cs7In4Bi6", "space_group": "P-1", "share_of_atoms": 0.515, "formation_energy_eV_per_atom": -0.53, "structure_is_from": "the Materials Project"}, {"formula": "K6InBi3", "space_group": "P-1", "share_of_atoms": 0.278, "formation_energy_eV_per_atom": -0.508, "structure_is_by_analogy": true}, {"formula": "Cs6InBi3", "space_group": "P2_1/m", "share_of_atoms": 0.177, "formation_energy_eV_per_atom": -0.579, "structure_is_by_analogy": true}, {"formula": "CsBi", "space_group": "P2_1/c", "share_of_atoms": 0.03, "formation_energy_eV_per_atom": -0.541, "structure_is_from": "the Materials Project"}], "energy_above_that_mixture_meV_per_atom": -23}, "notes_on_the_results": {"notes": ["With a gap as narrow as this crystal's, r²SCAN+rVV10 can put the wrong valley lowest, as it does in Ge.", "No moments survive from a start with parallel spins.", "The band gap is indirect, from a point near k = (0, 0.67, 0) to Γ. At their nearest, the two edges' k-points lie 0.25 Å⁻¹ apart. The least direct gap lies at Γ. Here k is in the reciprocal axes of the conventional cell."], "on_the_method": {"known_error": "On compounds with a large volume per atom in our tests, it missed measured formation enthalpies by 0.06 eV per atom and volumes by 1.7% on average. Its competing phases and elements may have used any of our builds. Put on one zero, their energies agreed within 0.13 meV per atom in nine of ten, but about one magnetic run in fifty ended in another state."}}, "run_times": {"relaxation_and_ground_state": ["The learned potential PET-MAD, first guess at the structure, which DFT may not use (12 atoms): 12 s on 4 vCPUs (Intel Xeon).", "r²SCAN+rVV10 single point, 2 runs (12 atoms): 15 s (16 k-points, spin-polarised) and 26 s (32 k-points) on 4 vCPUs.", "r²SCAN+rVV10 relaxation, 2 runs (12 atoms): 6 s (75 k-points, 2 steps) and 19 s (32 k-points, 6 steps) on 16 vCPUs (AMD EPYC).", "r²SCAN+rVV10 single point with band energies (12 atoms, 48 k-points, bands at 63 k-points): 13 s on 16 vCPUs (AMD EPYC).", "r²SCAN+rVV10 single point with band energies (12 atoms, 48 k-points, bands at 11 k-points): 17 s on 4 vCPUs (AMD EPYC).", "r²SCAN+rVV10+SOC single point with band energies, 2 runs (12 atoms, 32 k-points): 17 s (bands at 12 k-points) and 21 s (with a search for the band edges over many further k-points) on 16 vCPUs (AMD EPYC).", "Together these used 25 vCPU-minutes."]}}